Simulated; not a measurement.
{"material": "amorphous SiO₂/largely crystalline HfO₂ with an oxide layer of 75% Al and 25% La", "family": "dipole layers between amorphous silica and largely crystalline hafnia", "design": {"dopant": "Al", "codopant": "La", "share": 25}, "added_cations_1e14_per_cm2": {"Al": 5.44, "La": 1.81}, "method": "Learned potentials made this structure. NEP89 quenched the two films, and PET-MAD relaxed them, and then, with every mass set to 25 u, melted the middle of the stack at 5000 K, held it at 3200 K for 4.5 ps, cooled it to 1400 K in 9 ps and then to 100 K, and relaxed it. r²SCAN at 500 eV (PAW, Γ point, dipole correction) then relaxed it for up to 12 steps, towards 0.12 eV/Å. Atoms tagged 0 stayed where the potentials put them, and those tagged 2 moved as one body. The undoped stacks' and crystalline oxides' values were calculated beforehand in the DFT code, with the same PAW files. A threshold shift is the vacuum step of a blank, which is the same stack with a layer of HfO₂, less this stack's.", "check_against_measurements": "This method missed its check: for six elements, differences between mean shifts were 0.32 V off, where 0.25 was allowed and predicting no change gives 0.44. That supports a large change's direction, and not its size. The other quantities are unchecked. Measured with Al alone, in other stacks: +40 mV for each 10¹⁴/cm² (Suarez-Segovia et al., IEEE Electron Device Letters), and +0.12 V for 0.56 nm of its oxide (Zheng et al., IEEE Transactions on Electron Devices, 2022).", "limits": "There is no silicon channel, gate metal or fixed charge, and the layer was put at the interface by hand. The potentials have no explicit long-range electrostatics. PET-MAD's energies favour large dipoles more than r²SCAN's do, so it probably exaggerates differences between layers. The slab's free faces can set its gap. The melt's height is fixed by an assumed volume for each oxide, which the added thickness mostly repeats.", "note": "This is one small glass. Its step scatters from glass to glass by 0.6 to 1.2 V, depending on the layer, so only the mean of many is a prediction. A state's shares are as the DFT code divides it among the atoms, and another division would give other shares.", "zero_of_the_shifts": "The blank only adds HfO₂ to HfO₂, which should shift nothing, yet its vacuum step lies 0.26 ± 0.05 V from that of the stack with no layer, for an unknown cause. So the zero of these shifts is unsure by about that much, and those from the blank were mostly more negative than the measured ones. This layer's mean shift is negative from the blank and positive from the stack with no layer, so the calculation doesn't show which way it moves a threshold.", "threshold_shift_of_all_cells_V": {"mean": -0.22, "standard_error": 0.081, "cells": 126, "mean_from_the_stack_with_no_layer": 0.052}, "r2SCAN": {"vacuum_step_hafnia_less_silica_eV": -2.514, "slab_gap_eV": 3.861, "highest_filled_state_shares": {"O": 0.96, "Si": 0.03, "Hf": 0.0, "Al": 0.01, "La": 0.01}, "lowest_empty_state_shares": {"O": 0.39, "Si": 0.0, "Hf": 0.61, "Al": 0.0, "La": 0.0}, "threshold_shift_V": 1.224, "largest_force_left_eV_per_angstrom": 0.121, "dopants": {"Al": {"effective_coordination_number": 4.15, "oxygen_bond_angstrom": 1.79, "share_of_its_oxygens_on_Si": 0.73, "share_of_its_oxygens_on_Hf": 0.27}, "La": {"effective_coordination_number": 6.11, "oxygen_bond_angstrom": 2.489, "share_of_its_oxygens_on_Si": 0.58, "share_of_its_oxygens_on_Hf": 0.5}}, "Si_O_Si_bridges": 36, "oxygens_on_one_Si": 24, "O_O_bonds": 0}, "structure_from_the_learned_potentials": {"cell_angstrom": [10.5, 10.5, 29.0], "elements": "O Si O Si O O O Si Si Si Si O O O O O O O Si O O O O O O O O Si Si O O O Si Si Si Si O O O O O Si O Si Si O O Si O O O Si Si Si O O Si O O O O O O O O O O Si Si O O Si O O O Hf Hf O O O O Hf Hf O O Hf O O O Hf Hf O Hf O O O O O O Hf Hf Hf O Hf Hf O O O O O O O O O Hf Hf Hf O O O O Hf Hf O O O Hf O O Hf O Hf Hf O Hf O O O O Hf O O O O Al O O O O Al La O O Al O O O La Al Al O O O Al", "tags": "00011100100010000111001100100010110000110000111000011111110011111011111012211122112222122111112111222211121111111112222122222211112121212212222211111111111111111111", "positions_angstrom": [[5.39, 8.342, 5.974], [2.246, 3.444, 6.058], [2.34, 6.485, 8.042], [3.6, 8.87, 11.176], [9.707, 9.302, 10.5], [7.101, 1.601, 12.598], [1.194, 2.421, 5.34], [0.856, 8.887, 6.557], [8.944, 4.024, 9.698], [4.861, 2.137, 6.673], [2.404, 6.354, 6.413], [0.125, 1.775, 7.666], [0.496, 1.17, 12.147], [1.341, 10.381, 6.119], [5.27, 7.155, 8.29], [6.27, 3.005, 6.685], [5.158, 4.375, 8.533], [3.633, 3.568, 10.363], [7.25, 1.718, 10.949], [5.455, 5.61, 14.836], [3.773, 2.955, 5.766], [7.704, 4.504, 8.568], [6.586, 9.559, 13.141], [4.864, 4.38, 12.599], [3.962, 6.274, 6.044], [1.108, 8.76, 8.154], [0.261, 7.005, 9.936], [6.443, 4.4, 7.537], [5.823, 9.786, 6.588], [7.312, 9.922, 5.999], [7.474, 0.198, 10.449], [1.628, 7.661, 5.818], [6.018, 5.138, 13.42], [8.0, 3.384, 17.603], [0.986, 2.712, 8.646], [5.941, 8.342, 9.145], [6.418, 5.698, 6.545], [5.719, 9.681, 8.217], [2.626, 8.005, 10.164], [8.486, 2.568, 10.316], [4.353, 1.982, 8.224], [0.433, 1.247, 6.162], [5.031, 0.62, 6.114], [8.786, 10.09, 6.552], [10.222, 0.992, 13.517], [5.094, 8.613, 10.522], [3.457, 8.094, 12.638], [1.553, 7.498, 9.056], [9.752, 8.802, 6.289], [9.444, 0.815, 5.7], [1.853, 4.984, 5.723], [3.424, 3.997, 11.893], [10.181, 7.909, 11.199], [8.991, 8.18, 16.02], [1.672, 1.832, 9.779], [2.789, 2.622, 12.559], [7.362, 0.367, 13.684], [5.912, 2.38, 10.324], [0.121, 3.906, 9.293], [8.699, 10.322, 8.167], [7.528, 8.279, 9.455], [6.758, 6.455, 12.744], [7.413, 4.246, 13.394], [0.82, 7.905, 12.33], [9.796, 2.444, 14.181], [2.088, 3.343, 7.657], [2.472, 5.27, 11.952], [8.398, 9.679, 9.617], [4.769, 3.042, 9.38], [8.87, 5.022, 10.945], [8.951, 0.01, 13.471], [5.295, 6.881, 6.688], [8.723, 4.293, 18.796], [7.862, 0.566, 23.655], [7.534, 9.316, 21.842], [2.39, 7.644, 18.424], [5.162, 2.257, 19.514], [6.313, 7.552, 19.973], [10.302, 0.571, 23.604], [5.005, 9.323, 21.646], [0.925, 7.469, 20.001], [10.06, 5.842, 19.432], [1.171, 4.066, 22.131], [2.611, 4.065, 23.657], [5.052, 7.571, 23.604], [9.007, 5.817, 23.231], [5.832, 4.135, 20.025], [7.862, 4.066, 23.66], [2.284, 2.316, 21.843], [10.147, 2.067, 19.378], [1.989, 4.028, 17.922], [8.894, 7.596, 19.406], [4.395, 5.788, 16.452], [0.937, 0.573, 19.996], [2.612, 0.566, 23.657], [6.604, 2.524, 17.959], [6.605, 9.268, 18.022], [8.954, 0.333, 19.27], [7.534, 2.318, 21.844], [3.756, 5.816, 23.232], [3.757, 9.315, 23.231], [6.421, 4.068, 22.132], [8.848, 7.411, 12.056], [4.972, 5.965, 19.62], [7.671, 0.412, 17.277], [2.284, 9.316, 21.842], [3.77, 7.657, 19.883], [3.628, 9.288, 18.017], [0.78, 4.077, 19.824], [3.84, 0.562, 19.715], [9.034, 9.631, 16.767], [3.38, 4.118, 16.311], [0.794, 5.992, 17.839], [8.987, 2.068, 17.574], [10.133, 9.26, 19.524], [1.17, 0.567, 22.132], [9.008, 2.317, 23.232], [10.302, 4.072, 23.601], [10.256, 2.324, 21.647], [5.872, 6.326, 17.816], [7.862, 7.566, 23.656], [1.172, 7.567, 22.129], [9.007, 9.316, 23.231], [2.611, 7.565, 23.655], [10.256, 9.326, 21.645], [10.255, 5.825, 21.646], [5.029, 9.395, 19.497], [9.58, 5.287, 14.02], [6.264, 0.579, 20.008], [0.444, 5.874, 15.407], [2.284, 5.815, 21.842], [2.458, 0.565, 18.247], [6.421, 7.567, 22.131], [1.048, 2.139, 17.971], [6.421, 0.566, 22.13], [3.068, 7.259, 16.496], [7.534, 5.816, 21.845], [10.303, 7.572, 23.602], [0.849, 0.375, 14.542], [3.757, 2.316, 23.233], [5.006, 2.322, 21.648], [5.052, 4.071, 23.604], [5.052, 0.568, 23.603], [5.005, 5.825, 21.647], [7.477, 8.082, 13.116], [1.115, 9.305, 18.118], [8.18, 8.054, 14.673], [3.341, 5.551, 18.51], [8.384, 7.081, 17.032], [2.047, 1.306, 11.364], [2.11, 9.052, 15.024], [3.44, 2.708, 18.59], [2.815, 0.674, 16.264], [7.281, 7.564, 18.344], [8.026, 4.023, 16.14], [0.085, 7.855, 15.73], [3.112, 10.393, 11.38], [2.081, 2.421, 14.94], [2.202, 6.831, 12.607], [8.491, 5.639, 12.487], [1.913, 6.426, 14.32], [7.164, 0.714, 15.304], [0.857, 4.063, 16.135], [8.695, 3.757, 14.551]]}, "structure_after_r2SCAN": {"cell_angstrom": [10.5, 10.5, 29.0], "elements": "O Si O Si O O O Si Si Si Si O O O O O O O Si O O O O O O O O Si Si O O O Si Si Si Si O O O O O Si O Si Si O O Si O O O Si Si Si O O Si O O O O O O O O O O Si Si O O Si O O O Hf Hf O O O O Hf Hf O O Hf O O O Hf Hf O Hf O O O O O O Hf Hf Hf O Hf Hf O O O O O O O O O Hf Hf Hf O O O O Hf Hf O O O Hf O O Hf O Hf Hf O Hf O O O O Hf O O O O Al O O O O Al La O O Al O O O La Al Al O O O Al", "tags": "00011100100010000111001100100010110000110000111000011111110011111011111012211122112222122111112111222211121111111112222122222211112121212212222211111111111111111111", "positions_angstrom": [[5.39, 8.342, 5.974], [2.246, 3.444, 6.058], [2.34, 6.485, 8.042], [3.641, 8.863, 11.145], [9.708, 9.433, 10.474], [6.998, 1.664, 12.595], [1.194, 2.421, 5.34], [0.856, 8.887, 6.557], [8.952, 4.064, 9.656], [4.861, 2.137, 6.673], [2.404, 6.354, 6.413], [0.125, 1.775, 7.666], [0.826, 0.903, 12.445], [1.341, 10.381, 6.119], [5.27, 7.155, 8.29], [6.27, 3.005, 6.685], [5.158, 4.375, 8.533], [3.456, 3.53, 10.131], [7.198, 1.799, 10.955], [5.414, 5.629, 14.415], [3.773, 2.955, 5.766], [7.704, 4.504, 8.568], [6.406, 9.61, 13.0], [4.746, 4.582, 12.143], [3.962, 6.274, 6.044], [1.108, 8.76, 8.154], [0.257, 7.084, 9.962], [6.443, 4.4, 7.537], [5.823, 9.786, 6.588], [7.312, 9.922, 5.999], [7.441, 0.296, 10.415], [1.628, 7.661, 5.818], [5.936, 5.238, 12.973], [7.972, 3.324, 17.126], [0.986, 2.712, 8.646], [5.941, 8.342, 9.145], [6.418, 5.698, 6.545], [5.719, 9.681, 8.217], [2.636, 8.006, 10.158], [8.458, 2.676, 10.407], [4.353, 1.982, 8.224], [0.433, 1.247, 6.162], [5.031, 0.62, 6.114], [8.786, 10.09, 6.552], [10.088, 0.864, 13.491], [5.122, 8.58, 10.528], [3.442, 8.052, 12.576], [1.553, 7.498, 9.056], [9.752, 8.802, 6.289], [9.444, 0.815, 5.7], [1.853, 4.984, 5.723], [3.276, 4.097, 11.608], [10.174, 8.05, 11.171], [8.968, 8.13, 15.778], [1.544, 1.764, 9.8], [2.751, 2.728, 12.362], [7.261, 0.351, 13.578], [5.85, 2.449, 10.351], [0.121, 3.906, 9.293], [8.699, 10.322, 8.167], [7.526, 8.328, 9.489], [6.698, 6.589, 12.415], [7.293, 4.317, 12.924], [0.84, 8.089, 12.284], [9.632, 2.411, 13.771], [2.088, 3.343, 7.657], [2.3, 5.345, 11.563], [8.365, 9.748, 9.619], [4.742, 3.052, 9.344], [8.916, 5.21, 10.746], [8.817, -0.052, 13.142], [5.295, 6.881, 6.688], [8.635, 4.313, 18.287], [7.876, 0.477, 23.068], [7.547, 9.227, 21.255], [2.37, 7.588, 17.895], [5.129, 2.188, 18.942], [6.295, 7.4, 19.436], [10.316, 0.482, 23.017], [5.019, 9.234, 21.058], [0.892, 7.441, 19.424], [9.979, 5.817, 18.869], [1.185, 3.977, 21.544], [2.624, 3.976, 23.07], [5.066, 7.482, 23.017], [9.021, 5.727, 22.644], [5.83, 4.044, 19.461], [7.875, 3.977, 23.072], [2.298, 2.227, 21.256], [10.221, 2.021, 18.853], [1.942, 3.971, 17.408], [8.84, 7.524, 18.981], [4.272, 5.74, 15.941], [0.975, 0.476, 19.412], [2.625, 0.476, 23.07], [6.602, 2.431, 17.475], [6.563, 9.044, 17.519], [8.959, 0.346, 18.943], [7.548, 2.228, 21.256], [3.77, 5.726, 22.645], [3.771, 9.226, 22.643], [6.435, 3.979, 21.545], [8.85, 7.551, 12.022], [4.943, 5.848, 19.05], [7.586, 0.348, 17.232], [2.297, 9.227, 21.255], [3.764, 7.561, 19.34], [3.636, 9.214, 17.479], [0.747, 3.99, 19.263], [3.88, 0.476, 19.187], [9.039, 9.395, 16.845], [3.256, 4.073, 15.776], [0.776, 5.97, 17.315], [8.99, 2.039, 17.177], [10.094, 9.196, 18.848], [1.184, 0.477, 21.544], [9.021, 2.228, 22.645], [10.316, 3.982, 23.014], [10.27, 2.234, 21.06], [5.835, 6.213, 17.266], [7.876, 7.477, 23.069], [1.185, 7.477, 21.542], [9.021, 9.227, 22.644], [2.625, 7.476, 23.068], [10.269, 9.236, 21.058], [10.269, 5.736, 21.058], [5.007, 9.254, 18.917], [9.434, 5.278, 13.707], [6.335, 0.481, 19.239], [0.299, 5.831, 15.091], [2.298, 5.726, 21.255], [2.488, 0.494, 17.715], [6.435, 7.477, 21.544], [1.091, 2.05, 17.404], [6.434, 0.477, 21.543], [3.016, 7.246, 15.983], [7.548, 5.726, 21.258], [10.316, 7.482, 23.014], [0.378, 0.315, 14.794], [3.77, 2.226, 22.646], [5.02, 2.233, 21.061], [5.065, 3.981, 23.016], [5.066, 0.479, 23.016], [5.019, 5.736, 21.06], [7.373, 8.18, 12.96], [1.161, 9.252, 17.527], [7.945, 8.195, 14.582], [3.291, 5.478, 17.982], [8.515, 6.823, 16.656], [2.117, 1.276, 11.317], [1.979, 9.107, 14.599], [3.443, 2.646, 18.038], [2.862, 0.592, 15.737], [7.262, 7.381, 17.845], [7.901, 3.94, 15.671], [-0.008, 7.856, 15.28], [3.218, 10.402, 11.34], [1.886, 2.331, 14.576], [2.133, 6.846, 12.37], [8.424, 5.774, 12.247], [1.785, 6.228, 13.99], [7.2, 0.612, 15.201], [0.687, 3.989, 15.75], [8.535, 3.723, 14.08]]}, "run_times": ["melt and quench of 2 cells with the learned potential PET-MAD, 64 runs (164 atoms): 3,128 to 5,920 s each on 4 vCPUs (AMD EPYC).", "r²SCAN relaxation, 128 runs (164 atoms): 128 to 1,549 s each on 16 vCPUs (AMD EPYC, Intel Xeon).", "HSE06 single point, 4 runs (164 atoms): 584 to 747 s each on 16 vCPUs (Intel Xeon)."]}